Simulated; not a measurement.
{"formula": "SrWO4", "space_group": "P4/nbm", "property": "point defect", "of": {"defect": "V on W's site"}, "method": {"name": "r²SCAN supercell at one k-point, searched from several starting structures in PBEsol, corrected for its size, and set against HSE06's band edges", "program": "VASP 6.6.1, with our DFT code for the band edges and the permittivity, and pydefect 0.10.1 for the correction", "known_error": "Twenty-nine levels of Ti to Cu, nearly all in tetrahedral semiconductors, were 0.2 eV from measured ones on average, but both in gaps of over 3.5 eV were 0.8 too high; formation energies were 0.5 eV off for Schottky and Frenkel pairs, nearly all in halides, and a like calculation of neutral oxygen vacancies was 0.8 eV off."}, "notes": ["Charges from +3 to −1 were calculated, in a supercell of 48 atoms whose images lie 9.7 Å apart. There, at one mean-value k-point, away from Γ, VASP relaxed 22 defect structures with PBEsol, and then, with r²SCAN, the best at each charge that the defect held. A relaxation stops, often at its first step in the second functional, once it is predicted to gain under 4 meV more in the first or 8 meV in the second, and that gain is counted. One that runs out of steps may have up to 50 meV left. The size correction (after Kumagai and Oba) uses a static permittivity of 8.8 to 9.4 by axis.", "The band edges are HSE06's, by our DFT code, 5.3 eV apart. Aligned by the mean electrostatic potential, HSE06's valence-band top lies 0.72 eV below r²SCAN's, and its conduction-band bottom 0.39 eV above r²SCAN's, whose gap is 4.22 eV with the supercell's settings. These values leave out spin–orbit coupling, which narrows the ground state's gap by 0.03 eV. Unless it is said below, a deep level stays put while those edges move, so its depth changes by that edge's shift.", "Where V has a partly filled d or f shell, its levels are less sure, since r²SCAN misplaces such a shell.", "This V has no valence electron left to give once the defect's charge is −1, so at +1 the further holes are on the host's atoms. Only the nearest neighbours are listed, so longer bonds may be left out.", "The remaining notes are on the crystal's structure and ground state.", "In a wide-gap oxide of Ti, V, Nb, Ta, Mo or W, the gap in r²SCAN is typically 0 to 15% below the measured edge of absorption, by our tests."], "caution": "Some of these results are doubtful; see the notes after them.", "structure": {"origin_choice": 2, "cell": {"a": 5.864, "c": 5.079}, "sites": [["Sr", "2a", 0.25, 0.25, 0], ["W", "2d", 0.75, 0.25, 0.5], ["O", "8m", 0.0825, 0.9175, 0.2777]], "relaxed_in": "r²SCAN", "starting_structure": "a guess, made by putting other elements into another crystal's structure, and relaxing or resizing it with learned potentials"}, "values": {"stable_charges": null, "transition_levels": null, "formation_energy_with_fermi_level_at_valence_band_top_eV": null, "formation_energy_with_fermi_level_in_mid_gap_eV": null}, "ground_state": {"method": "r²SCAN", "program": "our DFT code", "energy_above_hull_meV_per_atom": 46, "magnetic_order": "none"}, "notes_on_the_results": {"notes": ["The defect's levels aren't settled, since at a charge of +2 a run didn't finish or didn't settle.", "The study goes on without counting those runs of the defect, so none of the numbers below is settled. That leaves no calculated state at a charge of +2, though one there may be stable. It may lie far lower, so any formation energy below may be far too high, and any charge beyond those that were calculated is a guess. As the Fermi level rises through the gap, the defect's charge goes from +1 to −1. (+1/−1) lies 1.69 eV above the valence-band top and 3.65 eV below the conduction-band bottom. It takes more than one electron at once, but there the charge 0 lies 0.07 eV higher, so near that a negative U isn't shown. A missing state could only deepen the acceptor level.", "At a charge of −1, it has 4 O at 1.74 Å, where W had 4 O at 1.79 Å. At a charge of +1, it has 5 O at 1.67 to 1.97 Å, where W had 4 O at 1.79 Å, and lies 0.6 Å off the site, and one O atom has moved 0.9 Å towards the defect's site, and two O have formed a bond of 1.47 Å.", "Formation energy, not settled: 0.52 eV with the Fermi level in mid-gap (−0.19 eV at the valence-band top and −2.15 eV at the conduction-band bottom), under the conditions of growth that favour the defect most, with chemical potentials, counted from the elements at 0 K, of −6.12 eV for V and −5.95 eV for W, in equilibrium with O₂ gas at 1000 K and 1 bar and solid Sr₂V₂O₇ from the Materials Project. Where the energy is below zero, the defect would form until it had moved the Fermi level.", "At a charge of 0 the defect can capture an electron from the conduction-band bottom, which frees 3.72 eV. Its luminescence isn't settled, since its levels aren't, so these numbers are only for information. The atoms then move, by 2.5 amu^½ Å in mass-weighted distance, and give 1.08 eV to phonons, so the emission peaks at 2.65 eV. Of that relaxation, 0.45 eV is the correction for the cell's size, mostly for the ions' polarisation beyond it. The motion and its forces are only those within the cell. By the forces that set off that motion, the phonons' mean energy is 57 meV, and so the Huang–Rhys factor is 19. That makes the band 0.58 eV wide at half its height in the cold, and 0.65 eV at 300 K. The two states' parabolas cross 1.6 eV up, which is the classical barrier to capture without light. Any error in HSE06's gap passes into these energies. This capture is at the level (0/−1), 1.62 eV above the valence-band top and 3.72 eV below the conduction-band bottom. That isn't among the levels above, since the state at a charge of 0 misses being stable by 0.07 eV where it comes nearest. In that state, with one unpaired electron and 70% of the atoms' spin on two O, it has 4 O at 1.70 to 1.78 Å, where W had 4 O at 1.79 Å.", "The remaining notes are on the crystal's structure and ground state.", "The crystal's relaxation began in space group P2/c with 12 atoms in the primitive cell, and ended within 0.03 Å of the higher symmetry of space group P4/nbm.", "The crystal lies 46 meV per atom above another structure of this formula, one from the Materials Project in space group I4_1/a."]}, "run_times": {"this_property": ["Our DFT code, r²SCAN single point (12 atoms, 48 k-points): 6 s on 4 vCPUs (AMD EPYC).", "Our DFT code, HSE06 single point with band energies (12 atoms, 36 k-points, bands at 1 k-point): 20 s on 16 vCPUs (AMD EPYC).", "Our DFT code, r²SCAN single point with band energies (12 atoms, 108 k-points, bands at 4 k-points): 7 s on 4 vCPUs (AMD EPYC).", "Our DFT code, r²SCAN DFPT Γ-point phonons, permittivity and Born charges with their ground state (12 atoms, 48 k-points, further k-points of its own for the field's response): 15 s on 16 vCPUs (AMD EPYC).", "pydefect, finite-size charge corrections, 23 runs: 2 to 3 s each on 4 vCPUs (AMD EPYC), summing to 53 s.", "Its runs, timed or not, include those on the perfect crystal, and any on an element, but not those behind its hull of competing phases."]}}